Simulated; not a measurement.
{"formula": "In2GeIBrCl2", "space_group": "I4mm", "property": "effective masses", "method": {"name": "r²SCAN+rVV10 without spin–orbit coupling or phonons, as the bare bands' conductivity masses, averaged over each edge's carriers at 300 K", "program": "The DFT code and BoltzTraP2 26.3.1", "known_error": "In our tests against HSE06 with spin–orbit coupling, r²SCAN's mean masses were 8% off for the electrons of 12 semiconductors and 13% off for the holes of nine, which were mostly too light."}, "notes": ["A carrier's mass is the harmonic mean over directions.", "The distance to the next band is the least at one k-point, among the states within 0.1 eV of the edge.", "Spin–orbit coupling on its heavy atoms can change the masses markedly.", "Coordinates of k are in the reciprocal axes of the conventional cell.", "The remaining notes are on the crystal's structure and ground state.", "The gap of a halide in r²SCAN+rVV10 is typically 25 to 35% too narrow, by our tests."], "values": {"electron_mass_mₑ": 0.31, "electron_masses_by_direction_mₑ": {"in the ab plane": 0.21, "along c": 6.6}, "electron_density_of_states_mass_mₑ": 0.89, "effective_density_of_conduction_states_at_300_K_per_cm3": 2.1e+19, "conduction_bottom_at": "zone-boundary point k = (0.5, 0.5, 0)", "distance_to_the_next_conduction_band_eV": 0.0, "hole_mass_mₑ": 0.19, "hole_masses_by_direction_mₑ": {"in the ab plane": 0.14, "along c": 1.1}, "hole_density_of_states_mass_mₑ": 0.38, "effective_density_of_valence_states_at_300_K_per_cm3": 5.9e+18, "valence_top_at": "zone-boundary point k = (0.5, 0.5, 0)", "distance_to_the_next_valence_band_eV": 1.68}, "structure": {"cell": {"a": 5.131, "c": 16.875}, "sites": [["In", "2a", 0, 0, 0], ["In", "2a", 0, 0, 0.276], ["Ge", "2a", 0, 0, 0.6233], ["I", "2a", 0, 0, 0.8025], ["Br", "2a", 0, 0, 0.4592], ["Cl", "4b", 0, 0.5, 0.1244]], "relaxed_in": "r²SCAN+rVV10", "starting_structure": "a calculated one from the Open Quantum Materials Database"}, "ground_state": {"method": "r²SCAN+rVV10", "program": "dft", "energy_above_hull_meV_per_atom": 168, "magnetic_order": "none"}, "run_times": {"this_property": ["r²SCAN+rVV10 single point with band energies (7 atoms, 75 k-points, bands at 30 k-points): 12 s on 4 vCPUs (Intel Xeon).", "r²SCAN+rVV10 single point with band energies, 5 runs (7 atoms, 75 k-points): from 11 s (bands at 188 k-points) to 23 s (bands at 320 k-points) on 16 vCPUs (Intel Xeon), summing to 87 s.", "BoltzTraP2, band interpolation and Boltzmann transport (7 atoms, 3 bands, 573 irreducible k-points): 11 s on 4 vCPUs (Intel Xeon).", "Together these used 25 vCPU-minutes."]}}